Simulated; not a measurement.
{"formula": "LiLa2CuO2Te2", "space_group": "P-4m2", "property": "relaxed structure and formation energy", "method": {"name": "r²SCAN", "program": "dft", "known_error": "On compounds other than oxides and halides in our tests, it missed measured formation enthalpies by 0.06 eV per atom and volumes by 1.6% on average. Its competing phases and elements may have used any of our builds. Put on one zero, their energies agreed within 0.13 meV per atom in nine of ten, but about one magnetic run in fifty ended in another state."}, "notes": ["A learned potential took the relaxation's first steps, and DFT finished it. No distortion of lower symmetry was looked for, except any that an order of spins or orbitals brings, so the crystal may be unstable against one.", "The values with spin–orbit coupling rest on a further run, with no atom moved. All the others leave it out.", "The hull is built from a list of measured and predicted phases of these elements, in the same method. Most of those were relaxed by a learned potential and then loosely by DFT, which in a few left the potential's cell as it was.", "In our tests the cohesive energies of 22 transition metals missed by 0.4 eV per atom on average, and a compound carries its elements' errors in proportion.", "A label such as O1 counts that element's sites, in the structure's order.", "Our list of phases has no other structure of this formula, so none was compared.", "r²SCAN puts Cu's and Ag's filled d levels too high, so such a compound's gap is typically 0.6 to 1.1 eV too narrow, and can close.", "With spin–orbit coupling a gap in r²SCAN is usually too narrow, so it needn't be nearer the real one than the gap without."], "values": {"formation_energy_eV_per_atom": -2.302, "energy_above_hull_meV_per_atom": 0, "cohesive_energy_eV_per_atom": 5.25, "band_gap_eV": 2.05, "gap_is_direct": true, "least_direct_gap_eV": 2.05, "density_g_per_cm3": 6.31, "volume_Å3_per_atom": 20.9, "magnetic_order": "none", "formation_energy_with_spin_orbit_eV_per_atom": -2.297, "band_gap_with_spin_orbit_eV": 1.87, "least_direct_gap_with_spin_orbit_eV": 1.88, "dimensions_of_bonding": 3, "is_polar": false, "nearest_neighbours_Å": {"La–O": 2.41, "Cu–Te": 2.67, "Li–Te": 2.67}, "neighbours": {"Li": "4 Te at 2.67 Å and 4 Cu at 2.97 Å [LiTe₄ tetrahedron, angles 104 to 112°]", "La": "4 O at 2.41 Å and 4 Te at 3.53 Å [LaO₄Te₄ square antiprism; 1 more Te at 4.24 Å]", "Cu": "4 Te at 2.67 Å and 4 Li at 2.97 Å [CuTe₄ tetrahedron, angles 104 to 112°]", "O1": "4 La at 2.41 Å", "O2": "4 La at 2.41 Å", "Te": "2 Li at 2.67 Å, 2 Cu at 2.67 Å and 4 La at 3.53 Å"}, "shortest_distances_of_other_pairs_Å": {"La–La": 3.78}, "lowest_mixture_of_other_formulas": [{"formula": "La2O2Te", "space_group": "I4/mmm", "share_of_atoms": 0.625, "formation_energy_eV_per_atom": -3.302, "structure_is_from": "the Materials Project"}, {"formula": "Li2Te", "space_group": "Fm-3m", "share_of_atoms": 0.188, "formation_energy_eV_per_atom": -1.196, "structure_is_from": "the Materials Project"}, {"formula": "Cu7Te4", "space_group": "P-3m1", "share_of_atoms": 0.172, "formation_energy_eV_per_atom": -0.081, "structure_is_from": "OQMD"}, {"formula": "Cu", "share_of_atoms": 0.016}], "energy_above_that_mixture_meV_per_atom": 0}, "structure": {"cell": {"a": 4.206, "c": 9.451}, "sites": [["Li", "1a", 0, 0, 0], ["La", "2g", 0, 0.5, 0.3764], ["Cu", "1b", 0.5, 0.5, 0], ["O", "1c", 0.5, 0.5, 0.5], ["O", "1d", 0, 0, 0.5], ["Te", "2g", 0, 0.5, 0.8255]], "relaxed_in": "r²SCAN", "before_relaxation": {"source": "a calculated one from the Open Quantum Materials Database", "space_group": "P-4m2", "cell": {"a": 4.194, "c": 9.406}, "sites": [["Li", "1a", 0, 0, 0], ["La", "2g", 0, 0.5, 0.3758], ["Cu", "1b", 0.5, 0.5, 0], ["O", "1c", 0.5, 0.5, 0.5], ["O", "1d", 0, 0, 0.5], ["Te", "2g", 0, 0.5, 0.8236]]}}, "notes_on_the_results": {"notes": ["Through its 4 Te, Li shares edges with 4 La and 4 Cu, and corners with 4 Li (Li–Te–Li 104°) and 8 La. Through its 4 O and 4 Te, La shares faces with 4 La, edges with 2 Li, 4 La and 2 Cu, and corners with 4 Li, 4 La and 4 Cu. Through its 4 Te, Cu shares edges with 4 Li and 4 La, and corners with 8 La and 4 Cu (Cu–Te–Cu 104°).", "The formation energy is relative to bcc Li, double hcp La, fcc Cu, O₂ molecules and trigonal Te.", "No moments survive from a start with parallel spins.", "The band gap is direct, at Γ."]}, "run_times": {"relaxation_and_ground_state": ["The learned potential PET-MAD, first guess at the structure, which DFT may not use (8 atoms): 6 s on 4 vCPUs (AMD EPYC).", "r²SCAN single point, 3 runs (8 atoms): from 11 s (75 k-points) to 21 s (256 k-points) on 4 vCPUs (Intel Xeon), summing to 51 s.", "r²SCAN relaxation (8 atoms, 64 k-points, 6 steps): 22 s on 4 vCPUs (Intel Xeon).", "r²SCAN single point with band energies, 2 runs (8 atoms, 64 k-points): 13 s (bands at 10 k-points) and 21 s (bands at 58 k-points) on 4 vCPUs (Intel Xeon).", "r²SCAN+SOC single point with band energies (8 atoms, 75 k-points, bands at 11 k-points): 34 s on 4 vCPUs (Intel Xeon).", "r²SCAN+SOC single point with band energies (8 atoms, 75 k-points, with a search for the band edges over many further k-points): 11 s on 16 vCPUs (Intel Xeon).", "Together these used 13 vCPU-minutes."]}}